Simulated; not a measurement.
{"title": "SiH₄(g) + H* → SiH₃* + H₂(g), at a surface Al atom on H-covered AlN(0001)", "sort": "exchange with a surface group", "process": "epitaxy on AlN from the vapour, or its doping, pretreatment or contamination", "equation": "SiH₄(g) + H* → SiH₃* + H₂(g)", "surface": "H-covered AlN(0001): the face that ends in Al. Three top atoms in four bear H. The site is a surface Al atom. In the equation, * marks a group on the surface.", "molecules": ["silane"], "series": [{"series": "exchange with a surface group, as the crystal changes (reaction: SiH₄(g) + H* → SiH₃* + H₂(g); face: (0001); cover of the other sites: H)", "what_changes": "the crystal", "here": "AlN, at a surface Al atom, with one top atom in four uncovered"}, {"series": "exchange with a surface group, as the reaction changes (crystal: AlN; face: (0001); cover of the other sites: H; at a surface Al atom, with one top atom in four uncovered)", "what_changes": "the reaction", "here": "SiH₄(g) + H* → SiH₃* + H₂(g)"}, {"series": "exchange with a surface group, as the face changes (reaction: SiH₄(g) + H* → SiH₃* + H₂(g); crystal: AlN; cover of the other sites: H)", "what_changes": "the face", "here": "(0001), at a surface Al atom, with one top atom in four uncovered"}], "method": {"slab": "The slab has 8 atomic layers, and was built at the bulk's r²SCAN+rVV10 lattice constants. Its lowest two layers are held, as is the underside's ending of H on three dangling bonds in four and BF₃ on the fourth. The top's reconstruction and cover were chosen, and weren't tested against others. For this record DFT relaxed all but the 45 held atoms of the slab's 126 (Al₄₈B₃N₄₈H₁₈F₉), in a periodic cell of 10.75 by 10.75 Å at 120° (1.00 nm²) that is 27.5 Å high.", "dft": "Plane-wave PAW DFT in our DFT code, with a cutoff of 570 eV (around which the plane waves fade out), a 2×2 mesh of k-points shifted from Γ by 0.5 and 0.5 of a step, Gaussian smearing of 0.02 eV and a dipole correction. Each gas is one molecule in a box, at the same cutoff. Structures were converged on r²SCAN+rVV10's own forces, to 0.03 eV/Å unless a doubt says otherwise, by our optimiser, in which a learned potential only chooses the next point. Each energy is then a single point with a search for lower electronic states, magnetic ones included. The values in HSE06-D3(BJ), rev-vdW-DF2, RPBE and ωB97M-V are such single points on r²SCAN+rVV10's structures, and not those methods' own minima or saddles. RPBE has no dispersion term, so can put a state that dispersion binds, as it does a large adsorbed molecule, far too high.", "search": "Paths were searched with the potential PET-MAD (PET-MAD-S 1.6, learned from r²SCAN without spin), with D3(BJ) added. From 2 choices of reacting atoms it relaxed 112 poses with the bonds half made, tried to climb from 19 of them to saddles, and drove the bonds from 10 other starts, and found 15 paths, repeats included. The choices were of these sorts: the molecule's H atom bonds to the surface group's H atom, and the rest of the molecule stays on the surface; the molecule's Si atom gives one of its own H atoms to the leaving group, and takes the surface's. 2 of the lowest paths were then tried in DFT. The record gives one that runs downhill from the gas if there is one, and otherwise the lowest, preferring those without side reactions. Each saddle has a negative curvature in DFT, and was followed down on both sides. A lower path, or another reaction altogether, may exist. Any barrier between the gas and the path's start wasn't searched for in DFT.", "zero_point_terms": "They are harmonic, from the vibrations of 10 atoms at and around the reacting bonds, with all the others held. Each is for r²SCAN+rVV10's own states, and needn't suit a method whose value is between others.", "warnings": "The optimiser's points go through the program's interface for dynamics, which can warn of a trajectory's energy whenever the search jumps to an unrelated structure. A real change of electronic state at a given structure shows against its single point, and is then listed as a doubt."}, "known_errors": ["This sort of step hasn't been checked against measurements. Where 17 of our saddles' energies from the gas were set against experiments, mostly for small molecules on silicon and metals, r²SCAN+rVV10 was off by 0.38 eV on average (70% of their mean size), and too low in 16. On the same structures the error was 0.30 eV (55%) in rev-vdW-DF2, 0.28 eV (51%) in RPBE.", "In 94 random steps of this kind, a second search with two to four times the tries found a path more than 0.1 eV lower, or one with no barrier, in 6, where barriers averaged 1.0 eV. Six slower ones hadn't ended, and neither search can find a mechanism that wasn't among its routes.", "On our structures, mostly of non-metals, VASP's single points repeated 133 of r²SCAN+rVV10's barriers to 0.008 eV on average (1% of their mean size), and 159 reaction energies to 0.012 eV (1%). A finer k-mesh moved such values by under 0.01 eV on average (under 1%), and by 0.17 eV at most.", "Energies are electronic ones, extrapolated to no smearing, with no zero-point, thermal or entropy terms and no spin–orbit coupling. They hold for this slab and coverage, and the slab's size wasn't varied for this case."], "reacting_bonds": {"site_and_mechanism": "the molecule's H atom bonds to the surface group's H atom, and the rest of the molecule stays on the surface", "bonds_to_form": ["H128–H125"], "bonds_to_break": ["Si127–H128", "Al6–H125"], "pairs_that_the_search_drew_together": ["Si127–Al6"]}, "outcome": "Two saddles were found on the path.", "values": [{"quantity": "barrier"}, {"quantity": "saddle's energy from the gas"}, {"quantity": "reverse barrier"}, {"quantity": "adsorption energy", "definition": "The energy of the path's start less that of the reactants apart. It's negative where the gas binds, before it reacts. Only places near the reacting sites were searched.", "eV": {"r²SCAN+rVV10": -0.91, "HSE06-D3(BJ)": -1.0, "rev-vdW-DF2": -0.84, "RPBE": -0.32, "ωB97M-V": -0.95}, "agreement": "The slab's 4 methods with dispersion agree on the sign, and span 0.16 eV, or 18% of r²SCAN+rVV10's value. RPBE, without dispersion, has the same sign as r²SCAN+rVV10.", "zero_point_term_to_add_eV": {"r²SCAN+rVV10": 0.05}}, {"quantity": "reaction energy", "definition": "The energy of the products apart less that of the reactants apart. It's negative where the step releases energy. The surface after was relaxed from this path's end, and may not be in its lowest form.", "eV": {"r²SCAN+rVV10": -0.39, "HSE06-D3(BJ)": -0.56, "rev-vdW-DF2": -0.39, "RPBE": -0.01, "ωB97M-V": -0.35}, "agreement": "The slab's 4 methods with dispersion agree on the sign, and span 0.21 eV, or 54% of r²SCAN+rVV10's value.", "zero_point_term_to_add_eV": {"r²SCAN+rVV10": -0.08}}, {"quantity": "reaction energy before anything leaves", "definition": "The energy of the path's end less that of the reactants apart.", "eV": {"r²SCAN+rVV10": -0.81, "HSE06-D3(BJ)": -1.0, "rev-vdW-DF2": -0.73, "RPBE": -0.14, "ωB97M-V": -0.77}, "agreement": "The slab's 4 methods with dispersion agree on the sign, and span 0.27 eV, or 33% of r²SCAN+rVV10's value. RPBE, without dispersion, has the same sign as r²SCAN+rVV10.", "zero_point_term_to_add_eV": {"r²SCAN+rVV10": 0.04}}, {"quantity": "desorption energy of what leaves", "definition": "The energy of the products apart less that of the path's end. It includes the surface's relaxation afterwards, and no barrier to it was searched for.", "eV": {"r²SCAN+rVV10": 0.42, "HSE06-D3(BJ)": 0.44, "rev-vdW-DF2": 0.34, "RPBE": 0.13, "ωB97M-V": 0.42}, "agreement": "The slab's 4 methods with dispersion agree on the sign, and span 0.10 eV, or 24% of r²SCAN+rVV10's value. RPBE, without dispersion, has the same sign as r²SCAN+rVV10.", "zero_point_term_to_add_eV": {"r²SCAN+rVV10": -0.12}}], "notes": ["Where two minima follow each other on the path, the saddle between them wasn't located. They can differ in conformation or in bonding."], "states": {"about": "All of these are r²SCAN+rVV10's, unless a key names another method. An atom's number is its place in the cell, and a bonded neighbour is any atom within about 1.3 times the sum of the covalent radii, which at a saddle can be a mere contact. Energies count from the surface before the step, with any arriving gas far away. An imaginary wavenumber is from DFT's curvature along a direction that the optimiser's model gave, so its size is a lower limit. Stiff vibrations are the harmonic ones above 1300 cm⁻¹, of the atoms around the reacting bonds alone. A slab's gap and edges are those of the whole thin slab at its k-points, surface states and underside included, so they aren't the material's own. Those points omit Γ, so they can overstate even the slab's gap, and serve only to compare states. Where a molecule has no bound empty level, its LUMO is a state of its box. The dipole is the whole cell's, and is positive where its positive end is on top.", "in_order": [{"state": "the surface before the step", "is": "a minimum", "lengths_Å": {"Al6–H125": 1.58}, "stiff_vibrations_per_cm": [1946], "bonded_neighbours_Å": {"Al6": "H125 1.58, N17 1.91, N16 1.93, N20 1.93", "H125": "Al6 1.58"}, "bader_charges_e": {"Al6": 2.44, "H125": -0.74}, "gap_eV": {"r²SCAN+rVV10": 4.08, "HSE06-D3(BJ)": 4.86}, "band_edges_from_the_vacuum_eV": {"r²SCAN+rVV10": {"highest_filled": -8.15, "lowest_empty": -4.07}, "HSE06-D3(BJ)": {"highest_filled": -8.65, "lowest_empty": -3.79}}, "dipole_e_Å": -0.35}, {"state": "the arriving gas", "is": "a molecule of SiH₄", "lengths_Å": {"Si127–H128": 1.48}, "stiff_vibrations_per_cm": [2237, 2242, 2242, 2243], "bonded_neighbours_Å": {"Si127": "H130 1.48, H129 1.48, H128 1.48, H131 1.48", "H128": "Si127 1.48"}, "bader_charges_e": {"Si127": 2.77, "H128": -0.69}, "homo_lumo_gap_eV": {"r²SCAN+rVV10": 8.8, "HSE06-D3(BJ)": 9.0}}, {"state": "the path's start", "is": "a minimum", "energy_eV": -0.91, "lengths_Å": {"H128–H125": 2.6, "Si127–H128": 1.47, "Al6–H125": 1.58, "Si127–Al6": 4.38}, "stiff_vibrations_per_cm": [1930, 2173, 2279, 2312, 2314], "bonded_neighbours_Å": {"Al6": "H125 1.58, N17 1.91, N16 1.92, N20 1.93", "H125": "Al6 1.58", "Si127": "H129 1.47, H131 1.47, H128 1.47, H130 1.54", "H128": "Si127 1.47"}, "bader_charges_e": {"Al6": 2.44, "H125": -0.75, "Si127": 2.77, "H128": -0.66, "sum over the atoms from the gas": 0.0}, "gap_eV": {"r²SCAN+rVV10": 4.23, "HSE06-D3(BJ)": 5.01}, "dipole_e_Å": 0.18, "other_bonds_since_the_reactants": "Al1–H130 formed"}, {"state": "intermediate 1", "is": "a minimum", "energy_eV": -0.91, "lengths_Å": {"H128–H125": 3.05, "Si127–H128": 1.54, "Al6–H125": 1.59, "Si127–Al6": 4.39}, "other_bonds_since_the_reactants": "Al1–H128 formed"}, {"state": "saddle 1", "is": "a saddle", "energy_eV": 0.2, "lengths_Å": {"H128–H125": 0.97, "Si127–H128": 1.9, "Al6–H125": 1.74, "Si127–Al6": 4.06}, "angles_deg": {"Si127–H128–H125": 148, "Al6–H125–H128": 106}, "imaginary_wavenumber_per_cm": 531, "stiff_vibrations_per_cm": [1446, 1619, 2174, 2245, 2259], "bonded_neighbours_Å": {"Al6": "H125 1.74, N17 1.86, N16 1.86, N20 1.88", "H125": "H128 0.97, Al6 1.74", "Si127": "H129 1.48, H131 1.48, H130 1.49, H128 1.90, Al1 2.65", "H128": "H125 0.97, Si127 1.90"}, "bader_charges_e": {"Al6": 2.46, "H125": -0.46, "Si127": 1.71, "H128": 0.01}, "gap_eV": {"r²SCAN+rVV10": 3.56, "HSE06-D3(BJ)": 4.17}, "dipole_e_Å": -0.07, "other_bonds_since_the_reactants": "Al1–Si127 formed"}, {"state": "intermediate 2", "is": "a minimum", "energy_eV": -0.25, "lengths_Å": {"H128–H125": 0.77, "Si127–H128": 3.13, "Al6–H125": 2.01, "Si127–Al6": 4.15}, "other_bonds_since_the_reactants": "Al1–Si127 formed"}, {"state": "saddle 2", "is": "a saddle", "energy_eV": -0.09, "lengths_Å": {"H128–H125": 0.76, "Si127–H128": 3.87, "Al6–H125": 2.58, "Si127–Al6": 3.82}, "angles_deg": {"Si127–H128–H125": 88, "Al6–H125–H128": 80}, "imaginary_wavenumber_per_cm": 191, "stiff_vibrations_per_cm": [2101, 2219, 2230, 4149], "bonded_neighbours_Å": {"Al6": "N16 1.82, N17 1.83, N20 1.85", "H125": "H128 0.76", "Si127": "H129 1.48, H130 1.48, H131 1.51, Al1 2.46", "H128": "H125 0.76"}, "bader_charges_e": {"Al6": 2.47, "H125": 0.0, "Si127": 1.4, "H128": -0.02}, "gap_eV": {"r²SCAN+rVV10": 3.25, "HSE06-D3(BJ)": 3.9}, "dipole_e_Å": -0.22, "other_bonds_since_the_reactants": "Al1–Si127 formed"}, {"state": "the path's end", "is": "a minimum", "energy_eV": -0.81, "lengths_Å": {"H128–H125": 0.77, "Si127–H128": 5.24, "Al6–H125": 3.79, "Si127–Al6": 3.08}, "stiff_vibrations_per_cm": [1574, 2241, 2254, 4079], "bonded_neighbours_Å": {"Al6": "H131 1.83, N16 1.85, N17 1.86, N20 1.89", "H125": "H128 0.77", "Si127": "H129 1.48, H130 1.48, H131 1.64, Al1 2.52", "H128": "H125 0.77"}, "bader_charges_e": {"Al6": 2.47, "H125": 0.0, "Si127": 1.38, "H128": -0.02}, "gap_eV": {"r²SCAN+rVV10": 4.1, "HSE06-D3(BJ)": 4.8}, "dipole_e_Å": 0.1, "other_bonds_since_the_reactants": "Al1–Si127 and Al6–H131 formed"}, {"state": "the surface after the step", "is": "a minimum", "lengths_Å": {"Si127–Al6": 3.06}, "stiff_vibrations_per_cm": [1579, 2243, 2257], "bonded_neighbours_Å": {"Al6": "H131 1.82, N16 1.85, N17 1.86, N20 1.89", "Si127": "H129 1.48, H130 1.48, H131 1.64, Al1 2.52"}, "bader_charges_e": {"Al6": 2.47, "Si127": 1.38}, "gap_eV": {"r²SCAN+rVV10": 3.94, "HSE06-D3(BJ)": 4.64}, "band_edges_from_the_vacuum_eV": {"r²SCAN+rVV10": {"highest_filled": -7.48, "lowest_empty": -3.53}, "HSE06-D3(BJ)": {"highest_filled": -7.89, "lowest_empty": -3.25}}, "dipole_e_Å": -0.03, "other_bonds_since_the_reactants": "Al1–Si127 and Al6–H131 formed"}, {"state": "the leaving gas", "is": "a molecule of H₂", "lengths_Å": {"H128–H125": 0.74}, "stiff_vibrations_per_cm": [4428], "bonded_neighbours_Å": {"H125": "H128 0.74", "H128": "H125 0.74"}, "bader_charges_e": {"H125": 0.0, "H128": 0.0}, "homo_lumo_gap_eV": {"r²SCAN+rVV10": 10.91, "HSE06-D3(BJ)": 11.49}}]}, "structures": {"about": "Positions in Å of the reacting groups and the atoms that hold them, with the vacuum along +z. The slab is periodic in its plane, so two bonded atoms may be printed a cell apart. The minima and saddles are r²SCAN+rVV10's.", "the path's start": "Al1 3.58 0.00 15.92; Al6 3.57 3.10 16.16; N16 4.48 1.56 15.47; N17 1.79 3.11 15.46; N20 4.49 4.65 15.47; H125 3.58 3.12 17.74; Si127 3.58 0.00 19.25; H128 4.00 1.36 19.61; H129 2.19 -0.32 19.61; H130 3.59 0.00 17.72; H131 4.56 -1.05 19.61", "saddle 1": "Al1 3.58 0.03 16.12; Al6 3.58 3.06 15.99; N16 4.50 1.55 15.42; N17 1.80 3.10 15.45; N20 4.47 4.64 15.49; H125 3.53 2.63 17.68; Si127 3.54 0.09 18.76; H128 3.51 1.66 17.71; H129 2.28 0.46 19.44; H130 3.61 -1.40 18.65; H131 4.72 0.57 19.51", "saddle 2": "Al1 3.57 -0.01 16.19; Al6 3.58 3.09 15.86; N16 4.49 1.56 15.47; N17 1.79 3.10 15.48; N20 4.48 4.65 15.46; H125 3.01 4.27 18.08; Si127 3.58 0.43 18.61; H128 3.76 4.26 18.12; H129 2.38 -0.01 19.36; H130 4.80 0.03 19.35; H131 3.56 1.94 18.64", "the path's end": "Al1 3.57 0.04 16.13; Al6 3.57 3.04 16.01; N16 4.51 1.55 15.42; N17 1.80 3.09 15.46; N20 4.45 4.63 15.52; H125 3.13 6.29 17.90; Si127 3.50 1.11 18.41; H128 3.89 6.31 17.92; H129 2.34 1.19 19.32; H130 4.72 1.24 19.24; H131 3.50 2.63 17.80"}, "run_times": ["relaxations with the learned potential PET-MAD and D3(BJ) (126 atoms): 29 s on 8 vCPUs (Intel Xeon).", "search for the step's paths with the learned potential PET-MAD and D3(BJ) (131 atoms): 4,540 s on 16 vCPUs (AMD EPYC).", "r²SCAN+rVV10 relaxation in our DFT code, with the learned potential PET-MAD choosing the steps, 3 runs (126 to 131 atoms): 48 to 169 s each on 16 vCPUs (AMD EPYC, Intel Xeon).", "r²SCAN+rVV10 single point in our DFT code, with a search for lower electronic states, 9 runs (126 to 131 atoms): 72 to 205 s each on 16 vCPUs (AMD EPYC, Intel Xeon, Intel Xeon 6975P-C).", "r²SCAN+rVV10 relaxation of a molecule in our DFT code, with the learned potential PET-MAD choosing the steps, 2 runs (2 to 5 atoms): 28 to 34 s each on 8 vCPUs (AMD EPYC, Intel Xeon).", "r²SCAN+rVV10 single point of a molecule in our DFT code, with a search for lower electronic states, 2 runs (2 to 5 atoms): 20 to 56 s each on 8 vCPUs (AMD EPYC, Intel Xeon).", "r²SCAN+rVV10 search for saddles and their ends in our DFT code, with the learned potential PET-MAD choosing the steps (131 atoms): 8,442 s on 16 vCPUs (Intel Xeon).", "rev-vdW-DF2 single point of a molecule in our DFT code, with a search for lower electronic states, 2 runs (2 to 5 atoms): 18 to 31 s each on 8 vCPUs (AMD EPYC, Intel Xeon).", "RPBE single point of a molecule in our DFT code, with a search for lower electronic states, 2 runs (2 to 5 atoms): 10 to 14 s each on 8 vCPUs (AMD EPYC, Intel Xeon).", "HSE06-D3(BJ) single point of a molecule in our DFT code, with a search for lower electronic states, 2 runs (2 to 5 atoms): 21 to 40 s each on 8 vCPUs (AMD EPYC, Intel Xeon).", "ωB97M-V single point of a molecule in our DFT code, with a search for lower electronic states, 2 runs (2 to 5 atoms): 58 to 99 s each on 8 vCPUs (AMD EPYC, Intel Xeon).", "rev-vdW-DF2 single point in our DFT code, with a search for lower electronic states (126 atoms): 51 s on 16 vCPUs (AMD EPYC).", "RPBE single point in our DFT code, with a search for lower electronic states (126 atoms): 41 s on 16 vCPUs (AMD EPYC).", "HSE06-D3(BJ) single point in our DFT code, with a search for lower electronic states (126 atoms): 20 s on one H200.", "ωB97M-V single point in our DFT code, with a search for lower electronic states (126 atoms): 5,198 s on 16 vCPUs (Intel Xeon).", "rev-vdW-DF2 single points on 5 structures in our DFT code, with a search for lower electronic states (131 atoms): 443 s on 16 vCPUs (Intel Xeon).", "RPBE single points on 5 structures in our DFT code, with a search for lower electronic states (131 atoms): 553 s on 16 vCPUs (Intel Xeon).", "HSE06-D3(BJ) single points on 5 structures in our DFT code, with a search for lower electronic states (131 atoms): 5,366 s on 16 vCPUs (Intel Xeon).", "ωB97M-V single points on 5 structures in our DFT code, with a search for lower electronic states (131 atoms): 29,904 s on 16 vCPUs (Intel Xeon).", "r²SCAN+rVV10 force constants by finite differences in our DFT code, 6 runs (126 to 131 atoms): 237 to 2,159 s each on 16 vCPUs (AMD EPYC, Intel Xeon).", "r²SCAN+rVV10 force constants by finite differences in our DFT code, 2 runs (2 to 5 atoms): 76 to 80 s each on 8 vCPUs (AMD EPYC, Intel Xeon)."]}